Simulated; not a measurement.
{"formula": "ZrRuRhAl", "space_group": "F-43m", "property": "surface energy and work function", "of": {"face": "(1 1 1)", "terminations": ["half a plane of Rh, with Al at 0.90 Å beneath it as cut", "half a plane of Rh, with Zr at 0.91 Å beneath it as cut"]}, "method": {"name": "r²SCAN on a slab", "program": "dft", "known_error": "In our r²SCAN tests, work functions were 0.2 eV too low on average and up to 0.7 (37 faces of 16 crystals), and five elements' mean surface energies within 21% of measurement; compounds' are untested."}, "notes": ["The surface stress is rough: in our test on one face of a metal, it went from 0.8 to 1.9 N/m with the mesh and the thickness.", "The cut leaves half of one plane on each side, and a face that ends in a whole plane can have very different values.", "The cut breaks 17.6 Ru–Rh (3.13 Å), 17.6 Zr–Al (3.13 Å), 11.8 Rh–Al (2.71 Å), 11.8 Zr–Rh (2.71 Å), 5.9 Ru–Al (2.71 Å) and 5.9 Zr–Ru (2.71 Å) bonds per nm², for the two new faces together.", "The slab's two sides differ, so its energy and stress are their means, and any pair of numbers is in the order of the terminations.", "The slab is bare and stoichiometric. A learned potential (PET-OMat) chose its cut and starting positions, from which r²SCAN relaxed it, with its middle held. A reconstruction may have been missed, and no other thickness was tried."], "caution": "The crystal's structure or ground state is in some doubt; see the notes after the results.", "structure": {"cell": {"a": 6.267}, "sites": [["Zr", "4a", 0, 0, 0], ["Ru", "4c", 0.25, 0.25, 0.25], ["Rh", "4d", 0.75, 0.75, 0.75], ["Al", "4b", 0.5, 0.5, 0.5]], "relaxed_in": "r²SCAN", "starting_structure": "a calculated one from the Alexandria database", "slab": {"atoms": 32, "thickness_A": 14.5, "surface_cell": {"a": 4.43, "b": 7.68, "gamma": 90.0}}}, "values": {"mean_surface_energy_J_per_m2": 2.74, "work_function_eV": [4.75, 3.53], "mean_tensile_surface_stress_averaged_over_directions_N_per_m": 2.7, "outer_atoms_move_out_from_slab_middle_A": [{"Rh": -0.32}, {"Rh": -0.38}]}, "ground_state": {"method": "r²SCAN", "program": "dft", "energy_above_hull_meV_per_atom": 0, "magnetic_order": "none"}, "notes_on_the_results": {"notes": ["Another cut of this face gives 2.71 J/m², as the mean of its two sides.", "The remaining notes are on the crystal's structure and ground state.", "The ground state's bands, in r²SCAN, touch or overlap only slightly, and that functional can close a real gap."]}, "run_times": {"this_property": ["The learned potential PET-OMat, first guess at the structure, which DFT may not use (4 atoms): 12 s on 4 vCPUs (Intel Xeon).", "The learned potential PET-OMat, screening and relaxations of candidate slabs, 3 runs (at most 112 atoms): from 34 s (1 face) to 74 s (8 faces) on 16 vCPUs (AMD EPYC), summing to 2.4 min.", "r²SCAN relaxation in a fixed cell, 5 runs (cell with vacuum): from 23 s (16 atoms, 81 k-points, 5 steps) to 98 s (32 atoms, 45 k-points, 5 steps) on 16 vCPUs (Intel Xeon), summing to 5.3 min.", "r²SCAN single point, 6 runs: from 7 s (16 atoms, 169 k-points, cell with vacuum) to 67 s (8 atoms, 1,872 k-points) on 16 vCPUs, summing to 3.6 min.", "r²SCAN single point, 4 runs: from 50 s (4 atoms, 3,042 k-points) to 1.7 min (4 atoms, 3,510 k-points) on 4 vCPUs (Intel Xeon), summing to 4.8 min.", "Together these used 3.4 vCPU-hours.", "These runs were for 5 cuts of its faces together."]}}